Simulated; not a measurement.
{"material": "amorphous Al₀.₆Ge₀.₄O₁.₇ on 4H-SiC", "family": "amorphous insulators on GaN and silicon carbide", "design": {"channel": "4H-SiC", "host": "Al", "guest": "Ge", "share": 0.4, "nitrogen": 0}, "what": "one cell of amorphous Al₀.₆Ge₀.₄O₁.₇", "formula": "Al26Ge17O73", "method": "Quenched from the melt with the learned potential PET-MAD, which also gave the vibrations, and relaxed with its cell in r²SCAN (our DFT code). The gap with vibrations is from one snapshot, so its difference from the gap at rest is noisy. A gap is at Γ. It passes over one filled level for every 20 anions, and up to as many empty ones that are spread over fewer than ten atoms. The optical permittivity is from r²SCAN in VASP.", "check_against_measurements": {"summary": "Barriers for holes were compared with 18 photoemission values from three groups, mostly of simple oxides on GaN. A change of insulator within one group's values was 0.63 eV off, against 1.03 eV for predicting no change, but among the metal oxides alone it was hardly better than predicting no change. Barriers for electrons failed the same check (1.6 eV off, no better than no change), and oxynitrides, the interface's own dipole and the other properties are unchecked.", "properties": {"barrier for holes": {"bar": "missed, with an error in a change of 0.63 eV, where 0.5 was allowed and predicting no change gives 1.03", "least_change_taken_as_resolved": "0.65 eV"}}, "failed": {"barrier for electrons": "an error in a change of 1.63 eV, against a bar of 0.50 and 1.60 for predicting no change"}}, "known_limit": "Against 12 measured cases on GaN and SiC, ten of this method's conduction edges were within about 0.8 eV, as often high as low. MgO's was about 3 eV too low, and that of an oxide of Al and Ti 1.5 eV too high. So a change in the barrier for electrons between insulators was no better than predicting none.", "caveats": ["By our own rule, a cell is partly crystallised if its cations' strongest Bragg peak is over half a perfect crystal's. Glassy ones have 0.15 to 0.4 of it, and some lie between.", "The hybrid's gaps of these glasses can miss those of real films by about 2 eV either way. Silica's is 9.9 eV against a measured 8.9 (Afanas'ev and Stesmans, 2000), and MgO's barriers on GaN are 2.3 eV for holes and 0.1 for electrons, against a measured 1.2 and 2.8 (Supardan and colleagues, 2019)."], "quench_ps": 14.7, "partly_crystallised": false, "density_g_cm3": 3.361, "optical_permittivity_zz": 2.643, "gap_ev": {"r2scan": 3.582, "hse06": 4.763, "dielectric_dependent_pbe0": 6.878, "dielectric_dependent_pbe0_with_vibrations": 6.661}, "cations": {"Al": {"anions_around": 4.346, "median_bond_angstrom": 1.787}, "Ge": {"anions_around": 4.294, "median_bond_angstrom": 1.765}}, "largest_force_left_ev_angstrom": 0.019, "structure_from_learned_potential": {"lattice_angstrom": [[11.543, 0.0, 0.0], [0.0, 11.543, 0.0], [0.0, 0.0, 11.543]], "sites_fractional": [["O", 0.6516, 0.9831, 0.7798], ["Ge", 0.984, 0.4797, 0.0479], ["O", 0.2363, 0.5528, 0.3408], ["Al", 0.7741, 0.8293, 0.8476], ["Al", 0.8379, 0.8865, 0.5885], ["O", 0.0654, 0.4041, 0.3558], ["O", 0.7405, 0.2196, 0.6288], ["Al", 0.6665, 0.3443, 0.5888], ["Al", 0.2123, 0.9551, 0.6081], ["O", 0.3192, 0.6268, 0.1109], ["O", 0.8426, 0.3542, 0.2971], ["O", 0.6922, 0.5982, 0.6705], ["O", 0.1702, 0.094, 0.8838], ["O", 0.0486, 0.6829, 0.7602], ["Ge", 0.706, 0.864, 0.1109], ["O", 0.6923, 0.7169, 0.1086], ["O", 0.1191, 0.633, 0.5319], ["Al", 0.2524, 0.8699, 0.3521], ["O", 0.8363, 0.683, 0.8933], ["O", 0.9725, 0.1752, 0.7393], ["O", 0.0005, 0.1897, 0.2515], ["Ge", 0.9566, 0.8816, 0.2401], ["O", 0.1701, 0.8623, 0.4825], ["Al", 0.6554, 0.744, 0.5976], ["O", 0.151, 0.1202, 0.118], ["O", 0.948, 0.2213, 0.4883], ["Al", 0.0104, 0.1944, 0.0926], ["Al", 0.0445, 0.7549, 0.4921], ["O", 0.1748, 0.8911, 0.7461], ["Ge", 0.4568, 0.0689, 0.5769], ["O", 0.2366, 0.383, 0.1664], ["Al", 0.4603, 0.2779, 0.0225], ["Ge", 0.2317, 0.5437, 0.552], ["O", 0.8213, 0.0306, 0.614], ["O", 0.537, 0.3542, 0.5228], ["Al", 0.4162, 0.6709, 0.6948], ["O", 0.3851, 0.3436, 0.3422], ["O", 0.3031, 0.7132, 0.7829], ["O", 0.2552, 0.4949, 0.9211], ["O", 0.9601, 0.7742, 0.3515], ["Ge", 0.1204, 0.1635, 0.7591], ["O", 0.9346, 0.8923, 0.8419], ["Ge", 0.2161, 0.3986, 0.3243], ["O", 0.5779, 0.9456, 0.1214], ["Al", 0.1647, 0.8025, 0.0795], ["O", 0.1715, 0.0987, 0.6317], ["Al", 0.8219, 0.5484, 0.5967], ["Al", 0.933, 0.9507, 0.9837], ["O", 0.3698, 0.6188, 0.553], ["O", 0.1699, 0.7344, 0.9437], ["O", 0.2715, 0.0203, 0.3144], ["O", 0.4538, 0.5751, 0.2984], ["Ge", 0.2365, 0.5066, 0.078], ["Al", 0.359, 0.1582, 0.3377], ["O", 0.6284, 0.7835, 0.8868], ["O", 0.9351, 0.0883, 0.0279], ["O", 0.2512, 0.4019, 0.4974], ["O", 0.0298, 0.5211, 0.9043], ["O", 0.0055, 0.334, 0.0504], ["Al", 0.8887, 0.1695, 0.6157], ["Ge", 0.747, 0.4577, 0.348], ["O", 0.767, 0.8052, 0.6951], ["O", 0.0499, 0.9788, 0.3079], ["O", 0.3617, 0.9556, 0.5866], ["O", 0.4585, 0.3991, 0.1119], ["O", 0.9853, 0.8504, 0.6012], ["Ge", 0.5434, 0.8778, 0.8063], ["O", 0.0957, 0.5602, 0.1135], ["O", 0.0123, 0.8592, 0.0952], ["Al", 0.1844, 0.621, 0.8355], ["Al", 0.2478, 0.0681, 0.0083], ["Al", 0.2723, 0.8442, 0.866], ["O", 0.5232, 0.7832, 0.6778], ["O", 0.7868, 0.9053, 0.989], ["O", 0.1627, 0.3056, 0.7956], ["O", 0.4836, 0.123, 0.2634], ["O", 0.4726, 0.5534, 0.7676], ["O", 0.7687, 0.5999, 0.3158], ["Al", 0.4932, 0.2908, 0.7508], ["Ge", 0.1364, 0.1014, 0.2709], ["Al", 0.6738, 0.0768, 0.6564], ["Ge", 0.483, 0.4314, 0.2559], ["O", 0.5175, 0.1515, 0.698], ["O", 0.2476, 0.9162, 0.0135], ["O", 0.2223, 0.5166, 0.7115], ["Ge", 0.5218, 0.0866, 0.1237], ["O", 0.4079, 0.918, 0.8514], ["O", 0.3856, 0.1739, 0.4891], ["O", 0.7617, 0.4374, 0.5072], ["O", 0.8952, 0.6491, 0.5161], ["O", 0.4145, 0.3181, 0.8812], ["O", 0.2005, 0.7864, 0.2289], ["O", 0.6628, 0.5241, 0.9261], ["Al", 0.0352, 0.8349, 0.7461], ["Al", 0.3912, 0.3299, 0.5159], ["Al", 0.4589, 0.6617, 0.4273], ["Ge", 0.935, 0.5948, 0.815], ["O", 0.5917, 0.6726, 0.4825], ["O", 0.6219, 0.3765, 0.7386], ["O", 0.5926, 0.0227, 0.5376], ["O", 0.8495, 0.5299, 0.08], ["O", 0.6225, 0.3959, 0.2936], ["O", 0.215, 0.222, 0.331], ["O", 0.8891, 0.4935, 0.7172], ["Al", 0.7475, 0.6161, 0.01], ["Al", 0.3062, 0.6603, 0.2579], ["O", 0.8059, 0.8985, 0.2274], ["O", 0.3822, 0.1348, 0.0482], ["Al", 0.8196, 0.7123, 0.3987], ["Ge", 0.9644, 0.2939, 0.3608], ["Ge", 0.6173, 0.5259, 0.7865], ["Ge", 0.2828, 0.3923, 0.7956], ["O", 0.5884, 0.1968, 0.046], ["O", 0.7528, 0.822, 0.4809], ["O", 0.3682, 0.7663, 0.3593], ["O", 0.3709, 0.3407, 0.675]]}, "structure_after_r2scan": {"lattice_angstrom": [[11.751, -0.069, 0.102], [-0.069, 11.551, -0.07], [0.102, -0.07, 11.302]], "sites_fractional": [["O", 0.642, 0.99, 0.7786], ["Ge", 0.983, 0.4776, 0.0526], ["O", 0.2411, 0.5525, 0.3501], ["Al", 0.7767, 0.8219, 0.854], ["Al", 0.8398, 0.8871, 0.5914], ["O", 0.0682, 0.4058, 0.3575], ["O", 0.7382, 0.2202, 0.6343], ["Al", 0.6636, 0.3414, 0.5902], ["Al", 0.2146, 0.9547, 0.6073], ["O", 0.3203, 0.6186, 0.1099], ["O", 0.8461, 0.3528, 0.2966], ["O", 0.6922, 0.5993, 0.6731], ["O", 0.1775, 0.1064, 0.8796], ["O", 0.0488, 0.6819, 0.7621], ["Ge", 0.7073, 0.8656, 0.1165], ["O", 0.6968, 0.718, 0.1166], ["O", 0.1205, 0.6366, 0.5324], ["Al", 0.2575, 0.8703, 0.3503], ["O", 0.8366, 0.6796, 0.8973], ["O", 0.9707, 0.1651, 0.7434], ["O", 0.0038, 0.1906, 0.2581], ["Ge", 0.9545, 0.8859, 0.2439], ["O", 0.1723, 0.8615, 0.4812], ["Al", 0.6574, 0.7438, 0.5989], ["O", 0.1502, 0.1218, 0.1185], ["O", 0.9467, 0.2315, 0.4978], ["Al", 0.0128, 0.1942, 0.096], ["Al", 0.0466, 0.7552, 0.4899], ["O", 0.175, 0.8915, 0.7476], ["Ge", 0.4567, 0.0701, 0.5742], ["O", 0.2365, 0.3822, 0.166], ["Al", 0.4549, 0.273, 0.0193], ["Ge", 0.2341, 0.5485, 0.5349], ["O", 0.817, 0.0315, 0.6101], ["O", 0.5393, 0.3493, 0.5193], ["Al", 0.4178, 0.6716, 0.6924], ["O", 0.3899, 0.3412, 0.3392], ["O", 0.3026, 0.7155, 0.7769], ["O", 0.2483, 0.4941, 0.916], ["O", 0.9615, 0.7737, 0.3506], ["Ge", 0.1174, 0.164, 0.7537], ["O", 0.9369, 0.8881, 0.8436], ["Ge", 0.2169, 0.3936, 0.3268], ["O", 0.5815, 0.946, 0.1235], ["Al", 0.1609, 0.8053, 0.08], ["O", 0.1678, 0.0958, 0.6244], ["Al", 0.8196, 0.5461, 0.5988], ["Al", 0.9338, 0.9503, 0.9859], ["O", 0.3726, 0.6205, 0.5476], ["O", 0.1736, 0.731, 0.9453], ["O", 0.2695, 0.0212, 0.3119], ["O", 0.4551, 0.5742, 0.2958], ["Ge", 0.2314, 0.5048, 0.076], ["Al", 0.3586, 0.1587, 0.3347], ["O", 0.6303, 0.788, 0.8929], ["O", 0.9374, 0.0868, 0.0334], ["O", 0.2534, 0.3988, 0.4948], ["O", 0.0268, 0.5182, 0.9061], ["O", 0.0073, 0.333, 0.0537], ["Al", 0.884, 0.1701, 0.6216], ["Ge", 0.7479, 0.4542, 0.3455], ["O", 0.7658, 0.8081, 0.6992], ["O", 0.0483, 0.9811, 0.313], ["O", 0.3617, 0.9566, 0.5854], ["O", 0.4599, 0.3956, 0.1081], ["O", 0.9847, 0.85, 0.601], ["Ge", 0.5453, 0.8785, 0.8112], ["O", 0.0943, 0.5577, 0.1188], ["O", 0.0117, 0.8587, 0.097], ["Al", 0.1858, 0.6219, 0.8291], ["Al", 0.2464, 0.0712, 0.0059], ["Al", 0.2734, 0.8432, 0.8659], ["O", 0.5259, 0.7834, 0.6798], ["O", 0.7899, 0.905, 0.9926], ["O", 0.1547, 0.3103, 0.7755], ["O", 0.4835, 0.1203, 0.2635], ["O", 0.4729, 0.5594, 0.7716], ["O", 0.7727, 0.5963, 0.3153], ["Al", 0.4865, 0.2936, 0.7509], ["Ge", 0.1362, 0.1023, 0.2743], ["Al", 0.6702, 0.0773, 0.6534], ["Ge", 0.4867, 0.4306, 0.2527], ["O", 0.5122, 0.1549, 0.6964], ["O", 0.2391, 0.9201, 0.0108], ["O", 0.2237, 0.5199, 0.7028], ["Ge", 0.5216, 0.0849, 0.1204], ["O", 0.4102, 0.9124, 0.8601], ["O", 0.3846, 0.1736, 0.4882], ["O", 0.7585, 0.4352, 0.5078], ["O", 0.8962, 0.6452, 0.5179], ["O", 0.4034, 0.3154, 0.8807], ["O", 0.2043, 0.7843, 0.2279], ["O", 0.6596, 0.5268, 0.9321], ["Al", 0.0377, 0.8334, 0.746], ["Al", 0.3945, 0.3306, 0.5109], ["Al", 0.464, 0.6663, 0.423], ["Ge", 0.9365, 0.5922, 0.8172], ["O", 0.5927, 0.6746, 0.4811], ["O", 0.6148, 0.3792, 0.7408], ["O", 0.5904, 0.0258, 0.5313], ["O", 0.8493, 0.5257, 0.0834], ["O", 0.6262, 0.3979, 0.2833], ["O", 0.2174, 0.223, 0.3326], ["O", 0.8856, 0.4915, 0.7191], ["Al", 0.749, 0.6126, 0.0176], ["Al", 0.3091, 0.6591, 0.2572], ["O", 0.8075, 0.9043, 0.2321], ["O", 0.3798, 0.1312, 0.051], ["Al", 0.8247, 0.7083, 0.3997], ["Ge", 0.9648, 0.2984, 0.3655], ["Ge", 0.6134, 0.529, 0.7908], ["Ge", 0.2751, 0.3945, 0.7862], ["O", 0.5827, 0.1935, 0.0357], ["O", 0.7578, 0.8182, 0.4825], ["O", 0.3722, 0.7683, 0.3556], ["O", 0.3723, 0.3468, 0.6709]]}, "run_times": ["r²SCAN and HSE06 on the channel's crystal in our DFT code (8 atoms): 8 s on 16 vCPUs (Intel Xeon).", "melt, quench and vibrations of the glass with PET-MAD, 6 runs (116 atoms): 2,377 to 3,209 s each on 4 vCPUs (AMD EPYC).", "r²SCAN relaxation of the glass in our DFT code, 6 runs (116 atoms): 170 to 387 s each on 16 vCPUs (AMD EPYC, Intel Xeon).", "levels of the glass in our DFT code, once with HSE06 and twice with dielectric-dependent PBE0, 6 runs (116 atoms): 204 to 743 s each on 16 vCPUs (AMD EPYC, Intel Xeon).", "melt and quench of the insulator on the channel with PET-MAD, 10 runs (288 atoms): 1,035 to 1,558 s each on 16 vCPUs (AMD EPYC).", "r²SCAN relaxation of the stack in our DFT code, 10 runs (384 atoms): 183 to 391 s each on 16 vCPUs (AMD EPYC, Intel Xeon)."]}